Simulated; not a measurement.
{"formula": "SiTe2", "space_group": "Ibam", "property": "Bader charges", "method": {"name": "r²SCAN+rVV10, with Bader's analysis of the density", "program": "our DFT code", "known_error": "In our tests on over 100 crystals, our DFT code's and VASP's mean charges of an element differed by 0.01 e in the median, and by about 0.3 e at most, in perchlorates, where our DFT code's match a calculation with all the electrons."}, "notes": ["A Bader charge is not an oxidation state: in a salt it's usually smaller, and in an alloy it also counts how the atoms share the space.", "Our own script averages the atoms' charges, and gives any maximum of the density on a bond between two like atoms of a non-metal or metalloid to those atoms.", "The values leave out spin–orbit coupling.", "The remaining notes are on the crystal's structure and ground state.", "The ground state's two gaps alone don't show whether spin–orbit coupling has inverted the bands.", "With spin–orbit coupling a gap in r²SCAN+rVV10 is usually too narrow, unless the bands are inverted, so it needn't be nearer the real one than the gap without."], "caution": "The crystal's structure or ground state is in some doubt; see the notes after the results.", "structure": {"cell": {"a": 6.791, "b": 9.486, "c": 6.438}, "sites": [["Si", "4a", 0, 0, 0.25], ["Te", "8j", 0.2185, 0.1326, 0]], "relaxed_in": "r²SCAN+rVV10", "starting_structure": "a calculated one from the Alexandria database"}, "values": {"mean_charges_e": {"Si": 0.9, "Te": -0.45}, "mean_basin_volumes_Å3": {"Si": 15.6, "Te": 44.1}}, "ground_state": {"method": "r²SCAN+rVV10", "program": "our DFT code", "energy_above_hull_meV_per_atom": 32, "magnetic_order": "none"}, "notes_on_the_results": {"notes": ["The remaining notes are on the crystal's structure and ground state.", "The crystal's relaxation moved far from the starting structure.", "The crystal lies 32 meV per atom above another structure of this formula, one built by analogy with a form of SiS₂, in space group P2_1/c, whose strongest bonds, judged by their lengths, form a three-dimensional network.", "In r²SCAN+rVV10, a gap as narrow as this crystal's is often half the real one, or less."]}, "run_times": {"this_property": ["Our DFT code, r²SCAN+rVV10 single point with Bader charges (6 atoms, 192 k-points): 11 s on 4 vCPUs (AMD EPYC)."]}}